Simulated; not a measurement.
{"formula": "K2PbNpSe4", "space_group": "P2/m", "property": "magnetic ordering temperature, exchange couplings and magnons", "method": {"name": "r²SCAN+rVV10 fit to collinear orders' energies, with a classical Monte Carlo", "program": "The DFT code and UppASD 6.0.2", "known_error": "Our tests had too few crystals with such spins to give its error."}, "notes": ["These values belong to the calculated collinear order, which may well not be the real one, and another order would have others.", "The couplings are from the energies of collinear orders, with the relaxed crystal held. 16 runs were made, in cells of up to 32 atoms. The k-meshes have 20 to 48 points.", "The Curie–Weiss temperature is much rougher than an ordering temperature, and can have the wrong sign where couplings compete.", "With the same couplings, quantum spins S would have mean-field and Curie–Weiss temperatures (S + 1)/S times as large as these classical ones.", "The remaining notes are on the crystal's structure and ground state.", "A partly filled 5f shell has several states in r²SCAN, and a calculation can end in one that is up to 0.1 eV per atom above the lowest, with another gap and another ranking of the magnetic orders.", "The ground state's moments on neptunium are the spins alone, without the orbital moments that spin–orbit coupling brings. The real moments on neptunium, and their order, may be quite different, or they may vanish.", "r²SCAN puts the filled 5f levels of neptunium too high and the empty ones too low, so the real gap may be much wider than r²SCAN's.", "r²SCAN+rVV10 can choose the wrong magnetic order, or give one to a crystal that really has none."], "caution": "Some of these results are doubtful; see the notes after them.", "structure": {"cell": {"a": 7.55, "b": 4.294, "c": 7.855, "beta": 107.81}, "sites": [["K", "1a", 0, 0, 0], ["K", "1e", 0.5, 0.5, 0], ["Pb", "1f", 0, 0.5, 0.5], ["Np", "1g", 0.5, 0, 0.5], ["Se", "2m", 0.2628, 0, 0.7125], ["Se", "2n", 0.2806, 0.5, 0.2917]], "relaxed_in": "r²SCAN+rVV10", "starting_structure": "a calculated one from the Alexandria database"}, "values": {"neel_temperature_K": null}, "ground_state": {"method": "r²SCAN+rVV10", "program": "dft", "energy_above_hull_meV_per_atom": 0, "magnetic_order": "antiferromagnetic", "kind_of_order_is_decided_in_this_method": false}, "notes_on_the_results": {"notes": ["Because of the f moments of Np, none of the figures below is given as a value.", "They are fitted to E = −Σ J e·e over pairs of unit vectors, so a positive J favours parallel spins. There are 5 couplings, out to 8.7 Å, which take in those of longer bonds. Of the couplings, 1 is too small to tell from none, and taken as none. The fit misses the energies by 0.05 meV per spin, where those energies span 6.3 meV per spin. The spins are Np 3.0 μB, by the orders' net moments. Spin–orbit coupling is left out, and the functional describes the f moments of Np badly, so what follows may be far from the truth.", "The chief couplings in meV, each with the first atom's number of such neighbours and how their spins lie: Np–Np +2.81 (2 at 4.29 Å, parallel), −0.31 (2 at 7.55 Å, opposed), −0.25 (2 at 8.59 Å, parallel), −0.07 (4 at 8.69 Å, opposed).", "All of one atom's couplings add up to: Np +5.99 meV. In such a sum each counts as positive where it favours this order. In the model, parallel spins lie 0.88 meV per spin above this order, with the structure held.", "In the model this order is stable against every small turn, so no spiral, canting or other order lies lower.", "In a classical Monte Carlo (UppASD) it orders at 6.5 K, against 23 K in mean field. In one direction its order has next to no stiffness, since its layers or chains are hardly coupled or since couplings cancel, and a lone layer or chain of such spins never quite orders. So the Monte Carlo's figure is only an estimate: the temperature at which the order spreads across the finite sample that was simulated, or across one of its layers. Whether and where the real crystal orders would depend on its anisotropy and on quantum fluctuations, which are left out. The Curie–Weiss temperature is +16 K for these classical spins.", "Magnons, by UppASD's linear spin-wave theory without anisotropy: their band is 8.1 meV wide, and long waves travel at 0.81 km/s in the fastest direction. The long waves' speed in the slowest direction couldn't be settled.", "The remaining notes are on the crystal's structure and ground state.", "The magnetic order is undecided, since the lowest states are too close to rank with confidence.", "The gap depends on the order: in r²SCAN+rVV10 and on the same k-points, another state, with a net moment of 3.0 μB per formula unit, has a gap that is 0.10 eV narrower."]}, "run_times": {"this_property": ["r²SCAN+rVV10 single point, 16 runs (spin-polarised): from 39 s (16 atoms, 48 k-points) to 7.3 min (32 atoms, 24 k-points) on 16 vCPUs, summing to 42 min.", "UppASD, classical Heisenberg Monte Carlo temperature scan with the model's ground state and spin waves (2 spins and 10 couplings per cell, supercells of some thousands of spins): 18 s on 16 vCPUs (Intel Xeon).", "Together these used 11 vCPU-hours."]}}